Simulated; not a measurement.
{"formula": "Cs2AuPS4", "space_group": "Pbcm", "property": "spin–orbit splittings at the band edges", "method": {"name": "r²SCAN with spin–orbit coupling", "program": "dft", "known_error": "In our tests on 11 semiconductors with no atom heavier than tellurium, r²SCAN's split-off energies were typically 5% under the measured ones (in Carrier and Wei, arXiv:cond-mat/0403409), while its gaps are usually too narrow, and its spin splittings have had only one test against measurement (Sakano et al., arXiv:1205.3005)."}, "notes": ["The bands, and so the gap, were made self-consistent with spin–orbit coupling, with no atom moved.", "The crystal has an inversion, which with time reversal keeps every level twofold, so no band's spins are split.", "Coordinates of k are in the reciprocal axes of the conventional cell.", "The remaining notes are on the crystal's structure and ground state.", "The gap in r²SCAN+rVV10 is typically 20 to 30% too narrow, by our tests."], "values": {"r²SCAN_gap_without_the_coupling_eV": 2.35, "r²SCAN_gap_with_the_coupling_eV": 2.29, "valence_top_at": "zone-boundary point k = (0.5, 0, 0)", "conduction_bottom_at": "zone-boundary point k = (0.5, 0, 0)", "valence_spin_splitting_meV": 0, "valence_spin_splitting_coefficient_α_eV_Å": 0, "conduction_spin_splitting_meV": 0, "conduction_spin_splitting_coefficient_α_eV_Å": 0}, "structure": {"cell": {"a": 6.851, "b": 20.105, "c": 7.018}, "sites": [["Cs", "4d", 0.1031, 0.1642, 0.25], ["Cs", "4d", 0.293, 0.4854, 0.25], ["Au", "4c", 0.6092, 0.25, 0], ["P", "4d", 0.2244, 0.8868, 0.25], ["S", "4d", 0.0319, 0.3382, 0.25], ["S", "4d", 0.2041, 0.9871, 0.25], ["S", "8e", 0.3873, 0.6359, 0.5056]], "relaxed_in": "r²SCAN+rVV10", "starting_structure": "a calculated one from the Materials Project"}, "ground_state": {"method": "r²SCAN+rVV10", "program": "dft", "energy_above_hull_meV_per_atom": 0, "magnetic_order": "none"}, "notes_on_the_results": {"notes": ["Without the coupling, neither edge is a threefold level that lies clear of the other bands, so no split-off energy is given."]}, "run_times": {"this_property": ["r²SCAN single point (32 atoms, 12 k-points): 23 s on 4 vCPUs (AMD EPYC).", "r²SCAN single point (32 atoms, 50 k-points): 15 s on 16 vCPUs (AMD EPYC).", "r²SCAN single point with band energies, 3 runs (32 atoms, 12 k-points): from 19 s (bands at 14 k-points) to 24 s (bands at 33 k-points) on 16 vCPUs (AMD EPYC), summing to 66 s.", "r²SCAN+SOC single point with band energies (32 atoms, 12 k-points, with a search for the band edges over many further k-points): 41 s on 16 vCPUs (AMD EPYC).", "Together these used 34 vCPU-minutes."]}}